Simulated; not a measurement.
{"formula": "ThAu", "space_group": "Cmcm", "property": "orbital make-up of the electronic states", "method": {"name": "r²SCAN, with Löwdin's projections of the states", "program": "our DFT code", "known_error": "In our tests on 61 crystals, our DFT code and VASP agreed within 0.05 eV on a centre and 1 point on a share nine times in ten, but another choice of orbitals often changes a share by 10 to 60% of itself, and typically moves a centre by 0.1 eV, or by 0.3 for an early metal's d and 0.7 for a metal's p."}, "notes": ["Our DFT code projects the states on free atoms' orbitals, made orthogonal by Löwdin's method, and our own script averages over energy, so counts and shares are approximate.", "A shell's centre is the mean energy of the middle 80% of its filled states, over all its element's atoms, and its marks are the means around their 10% and 90% points. Its count includes its share of the bonds, so a formally empty shell has one too.", "Energies are from the Fermi level, and states are counted down to −12 eV, or −17 for Th 6d. A shell may have gaps between its marks, so its centre is a mean and needn't be a level. Weight in a distant band can pull a mark far out, and the centre too.", "Densities of states are of both spins, and are converged to about 5%, except beside narrow peaks and in dips. Those at the Fermi level are averaged over about 0.1 eV, so beside a steep edge they take in its tail.", "The rest of the states lies in shells that aren't named, such as most elements' outer s, or in no orbital, as between the atoms. Most metals' empty p shells aren't projected on, so their neighbours' counts and shares take in part of that weight.", "The d shell of Th is wide enough to take in part of the neighbours' states, so its weight in the filled states and at the Fermi level can be too high.", "The f shell of Th is empty in the free atom, so its count is mixed in from other states, and its weight in the filled states and at the Fermi level depends much on the projection.", "These states are calculated without spin–orbit coupling, which would split Au 5d, Th 5f and Th 6d."], "caution": "The crystal's structure or ground state is in some doubt; see the notes after the results.", "structure": {"cell": {"a": 3.891, "b": 11.809, "c": 4.588}, "sites": [["Th", "4c", 0, 0.1445, 0.25], ["Au", "4c", 0, 0.4209, 0.25]], "relaxed_in": "r²SCAN", "starting_structure": "a calculated one from the Materials Project"}, "values": {"filled_shells": {"Th 6d": {"electrons_per_atom": 2.9, "centre_eV": -2.37, "lower_mark_eV": -6.0, "upper_mark_eV": -0.3}, "Th 5f": {"electrons_per_atom": 0.5, "centre_eV": -1.97, "lower_mark_eV": -5.7, "upper_mark_eV": -0.2}, "Au 5d": {"electrons_per_atom": 9.4, "centre_eV": -5.42, "lower_mark_eV": -6.3, "upper_mark_eV": -4.5}}, "states_at_the_fermi_level_per_eV_per_atom": 0.82, "mean_states_per_eV_per_atom_in_ranges_from_the_fermi_level": {"−1.5 to 0 eV": 0.77, "−0.3 to 0 eV": 0.76, "0 to 0.3 eV": 0.99, "0 to 1.5 eV": 1.26}, "shares_at_the_fermi_level_percent": {"Th 6d": 58, "Th 5f": 18, "Au 5d": 5, "the rest": 18}, "states_at_the_fermi_level_per_eV_per_atom_of_its_element": {"Th 6d": 0.96, "Th 5f": 0.3, "Au 5d": 0.088}}, "ground_state": {"method": "r²SCAN", "program": "our DFT code", "energy_above_hull_meV_per_atom": 0, "magnetic_order": "ferromagnetic", "kind_of_order_is_decided_in_this_method": false}, "notes_on_the_results": {"notes": ["Within 1.5 eV of the Fermi level the density of states, per eV and atom and averaged over about 0.1 eV, is highest (2.66) at the upper end of that range. Within 1.5 eV of the Fermi level it is lowest (0.58) at the lower end of that range.", "The remaining notes are on the crystal's structure and ground state.", "The magnetic order is undecided, since the lowest states are too close to rank with confidence. DFT often gives a metal weak moments that the real one lacks, so this one's may not be real.", "The moments vanish in a run with spin–orbit coupling, so the magnetic order that is given may exist only without it."]}, "run_times": {"this_property": ["Our DFT code, r²SCAN single point with density of states, 2 runs (4 atoms, 800 k-points, 4,536-point k-mesh for the density of states, spin-polarised): 52 to 58 s each on 16 vCPUs (AMD EPYC)."]}}